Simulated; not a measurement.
{"formula": "La3CuSiS7", "space_group": "P6_3", "property": "surface energy and band edges", "of": {"face": "(1 1 -2 1)", "terminations": ["S, with La (out of La2S) at 0.71 Å, S at 0.79 Å, Si at 1.39 Å, 2 S at 1.67 Å, S at 1.94 Å and S at 2.48 Å beneath it as cut", "S, with S at 0.98 Å, S at 1.16 Å, LaCu at 1.31 Å, LaS (out of La2S) at 1.65 Å, S at 2.05 Å and La2SiS2 at 2.82 Å beneath it as cut"]}, "method": {"name": "r²SCAN on a slab", "program": "dft"}, "notes": ["The cut isn't flat, but goes round some atoms.", "The cut breaks 16.4 La–S (2.88 to 3.17 Å), 0.7 Cu–Cu (2.93 Å) and 0.7 La–Cu (3.25 Å) bonds per nm², for the two new faces together.", "The Cu–Cu and La–Cu pairs were taken for bonds by their distances alone. Here those atoms are at most weakly bonded to each other, so those pairs are better read as contacts.", "The slab's two sides differ, so its energy and stress are their means, and any pair of numbers is in the order of the terminations.", "The slab is bare and stoichiometric. A learned potential (PET-OMat) chose its cut.", "The remaining notes are on the crystal's structure and ground state.", "r²SCAN puts Cu's and Ag's filled d levels too high, so such a compound's gap is typically 0.6 to 1.1 eV too narrow, and can close."], "caution": "Some of these results are doubtful; see the notes after them.", "values": {"mean_surface_energy_J_per_m2": null, "ionisation_energy_eV": null, "electron_affinity_eV": null}, "structure": {"cell": {"a": 10.358, "c": 5.851}, "sites": [["La", "6c", 0.1233, 0.3568, 0], ["Cu", "2a", 0, 0, 0.0223], ["Si", "2b", "1/3", "2/3", 0.4138], ["S", "2b", "1/3", "2/3", 0.7732], ["S", "6c", 0.0843, 0.2466, 0.5135], ["S", "6c", 0.1161, 0.5899, 0.2752]], "relaxed_in": "r²SCAN", "starting_structure": "a calculated one from the Materials Project", "slab": {"atoms": 120, "thickness_A": 19.4, "surface_cell": {"a": 11.9, "b": 11.9, "gamma": 97.9}}}, "ground_state": {"method": "r²SCAN", "program": "dft", "energy_above_hull_meV_per_atom": 0, "magnetic_order": "none"}, "notes_on_the_results": {"notes": ["As cut, the slab has an electric field inside, from a polar cut or from charge that passes between its sides, and it wasn't relaxed. Another termination of this face needn't have one. Such a field tilts a slab's levels, and makes its energy depend on its thickness. So its figures are unreliable, and none is given as a value."], "on_the_method": {"known_error": "None applies, since it gives no value."}}, "run_times": {"this_property": ["The learned potential PET-OMat, first guess at the structure, which DFT may not use (24 atoms): 8 s on 4 vCPUs (Intel Xeon).", "The learned potential PET-OMat, screening and relaxations of candidate slabs, 5 runs (at most 128 atoms): from 59 s (1 face) to 9.2 min (13 faces) on 16 vCPUs, summing to 14 min.", "r²SCAN relaxation in a fixed cell, 6 runs (cell with vacuum): from 34 s (48 atoms, 6 k-points, 5 steps) to 70 s (72 atoms, 3 k-points, 7 steps) on 16 vCPUs (AMD EPYC), summing to 5.4 min.", "r²SCAN single point, 21 runs: from 20 s (48 atoms, 6 k-points, cell with vacuum) to 14 min (120 atoms, 30 k-points, cell with vacuum) on 16 vCPUs (AMD EPYC), summing to 41 min.", "r²SCAN single point, 5 runs (24 atoms): from 15 s (20 k-points) to 67 s (40 k-points) on 4 vCPUs (AMD EPYC), summing to 3.2 min.", "r²SCAN single point (120 atoms, 25 k-points, cell with vacuum): 8.3 min on 32 vCPUs (AMD EPYC).", "r²SCAN single point with band energies, 3 runs (72 atoms, 8 k-points, bands at 18 k-points, cell with vacuum): 2.7 to 3.3 min each on 16 vCPUs (AMD EPYC), summing to 8.9 min.", "r²SCAN single point with band energies, 2 runs (24 atoms, bands at 1 k-point): 18 s (16 k-points) and 30 s (36 k-points) on 4 vCPUs (AMD EPYC).", "HSE06 single point with band energies (24 atoms, 36 k-points, bands at 2 k-points): 63 s on 32 vCPUs (Intel Xeon).", "HSE06 single point, 3 runs (48 atoms, cell with vacuum): from 16 min (3 k-points) to 38 min (6 k-points) on 16 vCPUs (AMD EPYC), summing to 73 min.", "Together these used 43 vCPU-hours.", "These runs were for 9 cuts of its faces together."]}}